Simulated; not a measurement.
{"formula": "BaTi2O5", "space_group": "Pnma", "property": "point defect", "of": {"defect": "La on Ba's site"}, "method": {"name": "HSE06 supercell at one k-point, with the atoms held where r²SCAN left them after a search in PBEsol, and corrected for its size", "program": "VASP 6.6.1, with our DFT code for the band gap and the permittivities, and pydefect 0.10.1 for the correction", "known_error": "Twenty donors' levels were 0.13 eV from measured ones on average, but the eight deeper than 0.1 eV were 0.3 off and the worst 1.2."}, "notes": ["Charges from +1 to −1 were calculated, in a supercell of 96 atoms whose images lie 10.3 Å apart. There, at one mean-value k-point, away from Γ, VASP relaxed eight defect structures with PBEsol, and then, with r²SCAN, the best at each charge that the defect held. A relaxation stops, often at its first step in the second functional, once it is predicted to gain under 4 meV more in the first or 8 meV in the second, and that gain is counted. One that runs out of steps may have up to 50 meV left. The size correction (after Kumagai and Oba) uses a static permittivity of 15 to 25 by axis.", "Only the nearest neighbours are listed, so longer bonds may be left out.", "In such a compound of Ti, HSE06's gap may be too wide as well as too narrow, and the levels' depths err with it.", "The remaining notes are on the crystal's structure and ground state.", "In a wide-gap oxide of Ti, V, Nb, Ta, Mo or W, the gap in r²SCAN is typically 0 to 15% below the measured edge of absorption, by our tests."], "caution": "Some of these results are doubtful; see the notes after them.", "structure": {"cell": {"a": 10.304, "b": 3.919, "c": 10.913}, "sites": [["Ba", "4c", 0.05, 0.25, 0.177], ["Ti", "4c", 0.1468, 0.25, 0.5923], ["Ti", "4c", 0.2662, 0.25, 0.8974], ["O", "4c", 0.0996, 0.25, 0.9246], ["O", "4c", 0.1992, 0.25, 0.417], ["O", "4c", 0.2654, 0.25, 0.7201], ["O", "4c", 0.3258, 0.25, 0.0694], ["O", "4c", 0.4893, 0.25, 0.8508]], "relaxed_in": "r²SCAN", "starting_structure": "a calculated one from the Materials Project"}, "values": {"host_band_gap_eV": 4.54, "stable_charges": [1, 0], "further_charges_may_be_stable": true, "transition_levels": [{"charges": "+1/0", "above_valence_band_eV": 4.11, "below_conduction_band_eV": 0.43}]}, "ground_state": {"method": "r²SCAN", "program": "our DFT code", "energy_above_hull_meV_per_atom": 1, "magnetic_order": "none"}, "notes_on_the_results": {"notes": ["VASP then ran HSE06 on two of the defect's structures and on the perfect cell, with the atoms held. Those are the states that were stable in r²SCAN or might become so, and the hybrid hasn't tested any other charge. The valence-band top is the perfect cell's highest level, moved by r²SCAN's step from its k-point to the true top, and the gap of 4.5 eV is HSE06's by our DFT code.", "As the Fermi level rises through the gap, the defect's charge goes from +1 to 0. (+1/0) lies 4.11 eV above the valence-band top and 0.43 eV below the conduction-band bottom. No negative state was found to be stable in the gap (but no starting structure put a second electron into the first one's distortion).", "Counting from the valence-band top, the study from r²SCAN's energies, in the same gap, has (+1/0) at 3.99 eV. That study's energy at a charge of 0 isn't plain r²SCAN's, whose self-interaction tends to spread a carrier. The trapped electron's energy is taken from its orbital, as calculated in the same structure without that carrier.", "At a charge of +1, it has 9 O at 2.54 to 3.06 Å, where Ba had 9 O at 2.73 to 3.07 Å. At a charge of 0, with one unpaired electron and 65% of the atoms' spin on one Ti, it has 9 O at 2.48 to 3.01 Å, where Ba had 9 O at 2.73 to 3.07 Å.", "With self-interaction taken out, the study in r²SCAN traps an electron 0.54 eV from the conduction-band bottom, at a charge of 0. Methods can differ by half an eV or more on such a carrier, even on one structure.", "Where La has a partly filled d or f shell, its levels are less sure, since its structures and spins are r²SCAN's, and a hybrid too can misplace such a shell. At a charge of −1 the extra electrons spread widely from each of the search's usual starting structures that settled in PBEsol, whose conduction band lies too low. So four distorted starting structures were relaxed again at a k-point where that band lies 0.24 eV higher. None gave a settled structure with those electrons localised in the gap. A DX centre isn't ruled out."]}, "run_times": {"this_property": ["Our DFT code, r²SCAN single point (32 atoms, 24 k-points): 22 s on 4 vCPUs (AMD EPYC).", "Our DFT code, HSE06 single point with band energies (32 atoms, 12 k-points, bands at 1 k-point): 1.8 min on 16 vCPUs (AMD EPYC).", "Our DFT code, r²SCAN single point with band energies (32 atoms, 48 k-points, bands at 4 k-points): 11 s on 16 vCPUs (AMD EPYC).", "Our DFT code, r²SCAN DFPT Γ-point phonons, permittivity and Born charges with their ground state (32 atoms, 24 k-points, further k-points of its own for the field's response): 1.7 min on 16 vCPUs (AMD EPYC).", "pydefect, finite-size charge corrections, 16 runs: 2 to 5 s each on 4 vCPUs (AMD EPYC), summing to 43 s.", "Its runs, timed or not, include those on the perfect crystal, and the semilocal search for the defect's structures."]}}